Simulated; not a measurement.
{"formula": "Cs2Hg2F7", "space_group": "P-1", "property": "effective masses", "method": {"name": "r²SCAN without spin–orbit coupling or phonons, as the bare bands' conductivity masses, averaged over each edge's carriers at 300 K", "program": "The DFT code and BoltzTraP2 26.3.1"}, "notes": ["A carrier's mass is the harmonic mean over directions.", "The distance to the next band is the least at one k-point, among the states within 0.1 eV of the edge.", "A density-of-states mass is that of one band with both spins which would hold as many carriers.", "The moments are held in their order, which a real crystal may have lost at 300 K. Another order, even of nearly the same energy, can halve or double a heavy mass.", "Coordinates of k are in the reciprocal axes of the conventional cell.", "The remaining notes are on the crystal's structure and ground state.", "r²SCAN can choose the wrong magnetic order, or give one to a crystal that really has none."], "caution": "Some of these results are doubtful; see the notes after them.", "values": {"electron_mass_mₑ": 8.6, "electron_masses_by_direction_mₑ": {"at 20° from c": 3.9, "at 7° from a": 15, "at 3° from the normal to the ac plane": 40}, "electron_density_of_states_mass_mₑ": 7.7, "effective_density_of_conduction_states_at_300_K_per_cm3": 5.3e+20, "conduction_bottom_at": "near k = (0.03, −0.25, 0.55)", "distance_to_the_next_conduction_band_of_its_spin_eV": 3.04, "distance_to_the_conduction_bottom_of_the_other_spin_eV": 2.94, "hole_mass_mₑ": 2.7, "hole_masses_by_direction_mₑ": {"along a": 1.1, "at 17° from [01−1]": 7.9, "at 20° from the normal to the ab plane": 22}, "hole_density_of_states_mass_mₑ": 4.0, "effective_density_of_valence_states_at_300_K_per_cm3": 2e+20, "valence_top_at": "zone-boundary point k = (0.5, 0.5, −0.5)", "distance_to_the_next_valence_band_of_its_spin_eV": 0.47, "distance_to_the_valence_top_of_the_other_spin_eV": 0.11}, "structure": {"cell": {"a": 4.818, "b": 6.972, "c": 7.374, "alpha": 109.05, "beta": 103.32, "gamma": 90.75}, "sites": [["Cs", "2i", 0.3431, 0.6116, 0.7905], ["Hg", "2i", 0.1776, 0.9775, 0.305], ["F", "1a", 0, 0, 0], ["F", "2i", 0.151, 0.6673, 0.1838], ["F", "2i", 0.2166, 0.2909, 0.4041], ["F", "2i", 0.2998, 0.9929, 0.6307]], "relaxed_in": "r²SCAN", "starting_structure": "a calculated one from the Alexandria database"}, "ground_state": {"method": "r²SCAN", "program": "dft", "energy_above_hull_meV_per_atom": 22, "magnetic_order": "ferromagnetic", "kind_of_order_is_decided_in_this_method": false}, "notes_on_the_results": {"notes": ["HSE06 puts the valence top near k = (0.43, −0.47, 0.34), so the holes' masses may differ from these.", "The gap of these bands, 0.28 eV, is well under HSE06's, 0.71, so their edges may be other states than the real ones, or have other shapes.", "The remaining notes are on the crystal's structure and ground state.", "Started from a learned potential's guess instead, DFT relaxes the crystal into another form, with space group C2/m and 20.00 Å³ per atom, which is 5 meV per atom lower.", "The magnetic order is undecided, since the lowest states are too close to rank with confidence.", "In r²SCAN, a gap as narrow as this crystal's is often half the real one, or less."], "on_the_method": {"known_error": "We have no test on magnets or on bands as narrow as its electrons', whose masses depend strongly on the functional, and whose real carriers often hop as small polarons."}}, "run_times": {"this_property": ["r²SCAN single point with band energies, 6 runs (11 atoms, 200 k-points, spin-polarised): from 15 s (bands at 2 k-points) to 31 s (bands at 320 k-points) on 16 vCPUs (AMD EPYC), summing to 2.4 min.", "BoltzTraP2, band interpolation and Boltzmann transport (11 atoms, 4 bands, 636 irreducible k-points): 9 s on 4 vCPUs (Intel Xeon).", "Together these used 39 vCPU-minutes."]}}